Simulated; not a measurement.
{"formula": "K2ZrF6", "space_group": "C2/c", "property": "phonon spectrum", "method": {"name": "harmonic phonons by finite displacements in r²SCAN", "program": "The DFT code for the forces and phonopy 4.13 for the interpolation, with our own scripts for the force constants and sums", "known_error": "In our tests of r²SCAN on insulators without moments, the highest optical frequency at Γ, without any longitudinal shift, was typically 1.3% from the measured one (91 crystals) and the entropy at 298 K 1.2% (62), with nine in ten within about 6 and 4%, but one soft polar mode was 30% too low."}, "notes": ["The force constants are from frozen waves at 6 distinct wavevectors, on a superlattice that is at least 13 Å across.", "The LO–TO splitting is from Born charges and ε∞ found by perturbation theory with r²SCAN.", "The optical frequencies at Γ are without the shift of the longitudinal modes.", "The sums over the modes are given whether or not the crystal survives to each temperature, and leave out anharmonicity and thermal expansion.", "An instability between the calculated wavevectors could be missed, as could a weak one to a uniform strain.", "The Debye temperature is that of a Debye spectrum with the same mean frequency, and can lie far from the usual one, which rests on the sound waves.", "The dispersion's lines are in the reciprocal axes of the conventional cell, and run from Γ up to the wave that doubles the primitive cell. A point with * is interpolated, which is least sure for the lowest branches, and can make a real mode imaginary. At ζ = 0 the longitudinal modes have their shift for that direction.", "Wavevectors q are in the reciprocal axes of the conventional cell. After ≡ comes the shortest equivalent one.", "The remaining notes are on the crystal's structure and ground state.", "The gap of a halide in r²SCAN is typically 25 to 35% too narrow, by our tests."], "structure": {"cell": {"a": 6.554, "b": 11.377, "c": 6.937, "beta": 90.96}, "sites": [["K", "8f", 0.0235, 0.157, 0.0031], ["Zr", "4e", 0, 0.4529, 0.25], ["F", "8f", 0.039, 0.4004, 0.9546], ["F", "8f", 0.1909, 0.307, 0.2796], ["F", "8f", 0.209, 0.015, 0.2851]], "relaxed_in": "r²SCAN", "starting_structure": "a measured one from the Crystallography Open Database"}, "values": {"has_imaginary_modes": false, "highest_frequency_cm-1": 563, "optical_frequencies_at_gamma_cm-1": [60, 74, 80, 88, 97, 103, 109, 124, 128, 129, 142, 143, 147, 148, 155, 159, 166, 168, 171, 187, 194, 196, 198, 206, 232, 236, 252, 259, 285, 297, 310, 310, 315, 321, 330, 341, 360, 361, 364, 367, 375, 384, 396, 427, 431, 436, 438, 447, 449, 518, 538], "highest_longitudinal_frequency_at_gamma_cm-1": 562, "frequencies_at_zone_boundary_cm-1": {"q = (1, 0, 0) ≡ (0, 1, 0)": [34, 55, 63, 76, 83, 90, 91, 92, 106, 113, 115, 124, 129, 130, 132, 135, 150, 153, 156, 162, 170, 184, 188, 189, 195, 200, 206, 235, 240, 251, 256, 290, 294, 298, 314, 317, 323, 328, 344, 354, 361, 362, 373, 382, 385, 396, 430, 437, 448, 457, 459, 512, 522, 540], "q = (0, 0, 1/2)": [45, 45, 60, 60, 75, 75, 95, 95, 121, 121, 128, 128, 129, 129, 148, 148, 155, 155, 157, 157, 162, 162, 196, 196, 202, 202, 232, 232, 246, 246, 281, 281, 303, 303, 312, 312, 325, 325, 353, 353, 367, 367, 377, 377, 415, 415, 428, 428, 437, 437, 465, 465, 536, 536], "q = (1/2, 1/2, 0)": [49, 64, 67, 83, 86, 90, 90, 101, 104, 108, 118, 122, 123, 130, 139, 146, 151, 156, 159, 164, 170, 177, 185, 195, 196, 199, 206, 225, 227, 250, 259, 291, 296, 306, 316, 320, 322, 325, 349, 350, 364, 367, 369, 383, 391, 391, 422, 433, 434, 439, 481, 515, 533, 550], "q = (1/2, 1/2, 1/2)": [54, 74, 75, 81, 85, 100, 103, 106, 114, 115, 121, 125, 128, 137, 137, 141, 143, 151, 155, 160, 161, 166, 185, 188, 204, 206, 229, 231, 246, 246, 257, 259, 299, 308, 313, 319, 322, 328, 343, 344, 366, 368, 377, 386, 396, 401, 418, 419, 438, 446, 506, 507, 532, 535], "q = (1, 0, 1/2) ≡ (0, 1, 1/2)": [60, 60, 75, 75, 78, 78, 99, 99, 115, 115, 123, 123, 130, 130, 145, 145, 155, 155, 156, 156, 159, 159, 188, 188, 208, 208, 237, 237, 244, 244, 264, 264, 296, 296, 312, 312, 329, 329, 348, 348, 362, 362, 382, 382, 394, 394, 427, 427, 453, 453, 482, 482, 536, 536]}, "dispersion_cm-1": {"(ζ, 0, 0)": {"ζ = 0": [0, 0, 0, 60, 80, 88, 89, 97, 104, 109, 124, 129, 129, 142, 143, 147, 148, 155, 159, 166, 171, 183, 194, 196, 198, 202, 206, 232, 236, 252, 259, 288, 299, 310, 315, 318, 321, 330, 341, 360, 361, 365, 367, 375, 384, 396, 427, 431, 436, 438, 449, 518, 538, 562], "ζ = 1/2*": [52, 57, 68, 83, 86, 89, 97, 99, 101, 105, 121, 123, 132, 133, 137, 137, 148, 149, 158, 164, 176, 182, 186, 191, 197, 199, 205, 225, 227, 250, 258, 292, 297, 304, 316, 320, 321, 325, 344, 353, 362, 364, 370, 386, 387, 392, 420, 433, 434, 451, 481, 514, 534, 548], "ζ = 1": [34, 55, 63, 76, 83, 90, 91, 92, 106, 113, 115, 124, 129, 130, 132, 135, 150, 153, 156, 162, 170, 184, 188, 189, 195, 200, 206, 235, 240, 251, 256, 290, 294, 298, 314, 317, 323, 328, 344, 354, 361, 362, 373, 382, 385, 396, 430, 437, 448, 457, 459, 512, 522, 540]}, "(0, ζ, 0)": {"ζ = 0": [0, 0, 0, 60, 74, 80, 88, 97, 103, 110, 124, 128, 129, 143, 147, 148, 155, 159, 161, 166, 168, 187, 187, 194, 197, 198, 206, 236, 240, 252, 259, 285, 297, 310, 310, 316, 321, 331, 341, 360, 363, 364, 367, 375, 384, 413, 427, 431, 438, 447, 449, 518, 522, 541], "ζ = 1/2*": [24, 39, 61, 64, 70, 84, 86, 96, 106, 111, 119, 124, 127, 140, 140, 146, 150, 155, 156, 166, 171, 186, 189, 190, 194, 200, 206, 236, 240, 251, 257, 289, 294, 301, 314, 316, 322, 329, 349, 354, 356, 364, 370, 379, 384, 404, 431, 434, 448, 448, 454, 517, 521, 541], "ζ = 1": [34, 55, 63, 76, 83, 90, 91, 92, 106, 113, 115, 124, 129, 130, 132, 135, 150, 153, 156, 162, 170, 184, 188, 189, 195, 200, 206, 235, 240, 251, 256, 290, 294, 298, 314, 317, 323, 328, 344, 354, 361, 362, 373, 382, 385, 396, 430, 437, 448, 457, 459, 512, 522, 540]}, "(0, 0, ζ)": {"ζ = 0": [0, 0, 0, 60, 80, 80, 88, 97, 103, 109, 124, 129, 129, 142, 143, 147, 148, 155, 159, 166, 169, 171, 194, 195, 196, 206, 232, 236, 248, 252, 259, 292, 309, 310, 315, 321, 323, 330, 341, 360, 361, 367, 372, 384, 396, 427, 431, 436, 438, 438, 449, 486, 518, 538], "ζ = 1/4*": [26, 30, 45, 73, 75, 80, 85, 96, 106, 110, 121, 134, 137, 141, 144, 148, 151, 152, 153, 163, 165, 166, 194, 196, 202, 203, 231, 231, 250, 252, 265, 296, 304, 308, 310, 315, 323, 328, 345, 358, 365, 366, 375, 380, 404, 423, 428, 435, 436, 438, 455, 477, 527, 539], "ζ = 1/2": [45, 45, 60, 60, 75, 75, 95, 95, 121, 121, 128, 128, 129, 129, 148, 148, 155, 155, 157, 157, 162, 162, 196, 196, 202, 202, 232, 232, 246, 246, 281, 281, 303, 303, 312, 312, 325, 325, 353, 353, 367, 367, 377, 377, 415, 415, 428, 428, 437, 437, 465, 465, 536, 536]}}, "density_of_states": {"bin_width_cm-1": 40, "percent_of_modes": [1, 7, 11, 17, 10, 8, 5, 9, 8, 10, 6, 4, 2, 4, 0]}, "mean_frequency_cm-1": 250, "mean_frequency_by_element_cm-1": {"K": 133, "Zr": 247, "F": 289}, "debye_temperature_of_the_mean_frequency_K": 479, "widest_gap_cm-1": 0, "zero_point_energy_meV_per_atom": 46.5, "vibrational_free_energy_meV_per_atom": {"50 K": 46, "100 K": 43, "200 K": 30, "298 K": 7, "600 K": -104, "1000 K": -308}, "vibrational_entropy_J_per_K_mol_atoms": {"50 K": 2.3, "100 K": 7.8, "200 K": 18.4, "298 K": 26.5, "600 K": 42.6, "1000 K": 55.0}, "isochoric_heat_capacity_J_per_K_mol_atoms": {"50 K": 4.9, "100 K": 11.4, "200 K": 18.7, "298 K": 21.6, "600 K": 24.0, "1000 K": 24.6}, "isochoric_specific_heat_at_298_K_J_per_g_K": 0.687, "mean_on_site_force_constant_N_per_m": {"K": 45, "Zr": 448, "F": 113}, "rms_displacement_along_one_axis_at_298_K_Å": {"K": 0.127, "Zr": 0.085, "F": 0.128}, "rms_displacement_along_one_axis_at_0_K_Å": {"K": 0.061, "Zr": 0.036, "F": 0.066}, "rms_displacement_by_axis_at_298_K_Å": {"K": {"a": 0.128, "b": 0.127, "c": 0.126}, "Zr": {"a": 0.082, "b": 0.094, "c": 0.079}, "F": {"a": 0.126, "b": 0.122, "c": 0.134}}}, "ground_state": {"method": "r²SCAN", "program": "dft", "energy_above_hull_meV_per_atom": 0, "magnetic_order": "none"}, "notes_on_the_results": {"notes": ["The zone's boundary is listed only where a wave doubles the cell. The softest mode there has 57% of its kinetic energy on F, 32% on Zr and 12% on K. F moves furthest.", "The spectrum has no gap wider than 6 cm⁻¹."]}, "run_times": {"this_property": ["r²SCAN single point, 29 runs (18 atoms, 48 k-points): 18 to 26 s each on 4 vCPUs (AMD EPYC), summing to 11 min.", "r²SCAN single point, 96 runs (36 atoms, 24 k-points): 8 to 22 s each on 16 vCPUs (AMD EPYC), summing to 21 min.", "r²SCAN DFPT permittivity and Born charges with their ground state (18 atoms, 36 k-points, further k-points of its own for the field's response): 12 s on 16 vCPUs (AMD EPYC).", "phonopy, phonon spectrum and thermal properties from given force constants (18 atoms): 22 s on 4 vCPUs (Intel Xeon).", "phonopy, phonon density of states from given force constants (18 atoms): 8 s on 4 vCPUs (Intel Xeon).", "phonopy, phonon dispersion from given force constants (18 atoms): 1 s on 4 vCPUs (Intel Xeon).", "Together these used 6.5 vCPU-hours."]}}